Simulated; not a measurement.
{"series": "added S (2 for each (1×1) cell), on bare (100) faces of the class: group IV", "what_changes": "the material, and with it the slab's cell and thickness", "about": "These values are gathered from the members' own records, and the series may have further members that aren't given here. A pair of members is compared in the methods that have both. The methods disagree on it if two put it in opposite orders, each by more than any stated margin, and it's otherwise too close to tell if one is within that margin. Signs are counted likewise. A percentage is null where the mean size is within the margin. Agreement between methods doesn't show that they're right.", "quantities": [{"quantity": "the mean energy of 1/2 S₂(g) → S(surface), in eV", "methods_and_checks": ["r²SCAN+rVV10, on the lowest structures that a search on learned potentials and DFT's relaxations found. A mean or a change counts from the starting surface. RPBE, rev-vdW-DF2 and HSE06 are single points on the r²SCAN+rVV10 structures and lattice, and of those only rev-vdW-DF2 has dispersion. The cell keeps the untreated lattice, so a modified layer can be strained. Energies have no zero-point, thermal or spin–orbit terms, and none is a barrier. Against measurements, r²SCAN+rVV10 overbound atoms on metals by a mean 12% of their bonds (28% for halogens), where RPBE erred by 5%, and its shifts of levels were off by 38%. Both missed our marks. No binding energy was checked on a semiconductor."], "members": [{"member": "bare Ge(100), with buckled dimers (p(2×2)), at 12.5 per nm²", "note": "Back bonds broken in the cell: 15. Added atoms that lie beneath a neighbour: 6. Atoms other than H, N, O, S and halogens that lie over 1.2 Å from the starting places that they best match: 6 Ge (up to 7.8 Å; 6 lifted by over 1.5 Å, and at most 6.1). New bonds among the surface's own atoms: 2 Ge–Ge.", "r²SCAN+rVV10": -1.58, "RPBE": -1.22, "rev-vdW-DF2": -1.47, "HSE06": -1.49}, {"member": "bare Si(100), with buckled dimers (p(2×2)), at 13.5 per nm²", "note": "Back bonds broken in the cell: 14. Added atoms that lie beneath a neighbour: 4. Atoms other than H, N, O, S and halogens that lie over 1.2 Å from the starting places that they best match: 6 Si (up to 5.8 Å; 6 lifted by over 1.5 Å, and at most 5.1). New bonds among the surface's own atoms: 2 Si–Si.", "r²SCAN+rVV10": -2.19, "RPBE": -1.78, "rev-vdW-DF2": -2.07, "HSE06": -2.09}], "agreement": {"margin": 0.03, "all methods": {"on_each_member's_sign": {"agree": 2, "disagree": 0}, "on_each_pair's_order": {"agree": 1, "disagree": 0}}, "RPBE against r²SCAN+rVV10": {"on_each_member's_sign": {"agree": 2, "disagree": 0}, "on_each_pair's_order": {"agree": 1, "disagree": 0}, "mean_difference": 0.385, "mean_absolute_difference_as_percent_of_the_mean_size": 20.4, "mean_absolute_difference_in_changes_between_members_as_percent_of_their_mean_size": 8.2}, "rev-vdW-DF2 against r²SCAN+rVV10": {"on_each_member's_sign": {"agree": 2, "disagree": 0}, "on_each_pair's_order": {"agree": 1, "disagree": 0}, "mean_difference": 0.115, "mean_absolute_difference_as_percent_of_the_mean_size": 6.1, "mean_absolute_difference_in_changes_between_members_as_percent_of_their_mean_size": 1.6}, "HSE06 against r²SCAN+rVV10": {"on_each_member's_sign": {"agree": 2, "disagree": 0}, "on_each_pair's_order": {"agree": 1, "disagree": 0}, "mean_difference": 0.095, "mean_absolute_difference_as_percent_of_the_mean_size": 5.0, "mean_absolute_difference_in_changes_between_members_as_percent_of_their_mean_size": 1.6}}}, {"quantity": "the rise of the vacuum level over the slab's inside, in eV", "methods_and_checks": ["r²SCAN+rVV10, on the lowest structures that a search on learned potentials and DFT's relaxations found. A mean or a change counts from the starting surface. RPBE, rev-vdW-DF2 and HSE06 are single points on the r²SCAN+rVV10 structures and lattice, and of those only rev-vdW-DF2 has dispersion. The cell keeps the untreated lattice, so a modified layer can be strained. Energies have no zero-point, thermal or spin–orbit terms, and none is a barrier. Against measurements, r²SCAN+rVV10 overbound atoms on metals by a mean 12% of their bonds (28% for halogens), where RPBE erred by 5%, and its shifts of levels were off by 38%. Both missed our marks. No binding energy was checked on a semiconductor. A rebuilt layer's shift of levels depends on the structure that its search ended in, which all the methods share. In 76 such layers a second search moved it by a mean 22% (0.24 eV) in r²SCAN+rVV10, and by up to 2 eV, with a change of sign. It moved 78 plain overlayers' shifts by a mean 4%, and seven of those by 0.05 to 0.5 eV."], "members": [{"member": "bare Ge(100), with buckled dimers (p(2×2)), at 12.5 per nm²", "r²SCAN+rVV10": 0.97, "RPBE": 1.01, "rev-vdW-DF2": 0.97, "HSE06": 1.09}, {"member": "bare Si(100), with buckled dimers (p(2×2)), at 13.5 per nm²", "r²SCAN+rVV10": 0.28, "RPBE": 0.32, "rev-vdW-DF2": 0.32, "HSE06": 0.37}], "agreement": {"margin": 0.03, "all methods": {"on_each_member's_sign": {"agree": 2, "disagree": 0}, "on_each_pair's_order": {"agree": 1, "disagree": 0}}, "RPBE against r²SCAN+rVV10": {"on_each_member's_sign": {"agree": 2, "disagree": 0}, "on_each_pair's_order": {"agree": 1, "disagree": 0}, "mean_difference": 0.04, "mean_absolute_difference_as_percent_of_the_mean_size": 6.4, "mean_absolute_difference_in_changes_between_members_as_percent_of_their_mean_size": 0.0}, "rev-vdW-DF2 against r²SCAN+rVV10": {"on_each_member's_sign": {"agree": 2, "disagree": 0}, "on_each_pair's_order": {"agree": 1, "disagree": 0}, "mean_difference": 0.02, "mean_absolute_difference_as_percent_of_the_mean_size": 3.2, "mean_absolute_difference_in_changes_between_members_as_percent_of_their_mean_size": 5.8}, "HSE06 against r²SCAN+rVV10": {"on_each_member's_sign": {"agree": 2, "disagree": 0}, "on_each_pair's_order": {"agree": 1, "disagree": 0}, "mean_difference": 0.105, "mean_absolute_difference_as_percent_of_the_mean_size": 16.8, "mean_absolute_difference_in_changes_between_members_as_percent_of_their_mean_size": 4.3}}}]}